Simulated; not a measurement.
{"formula": "LaAlO3", "space_group": "Cmcm", "property": "point defect", "of": {"defect": "interstitial H"}, "method": {"name": "HSE06 supercell at one k-point, with the atoms held where r²SCAN left them after a search in PBEsol, and corrected for its size", "program": "VASP 6.6.1, with our DFT code for the band gap and the permittivities, and pydefect 0.10.1 for the correction", "known_error": "Hydrogen's levels were 0.09 eV from measured ones on average in eight semiconductors, though in wide gaps it came out deep where a shallow state is also seen."}, "notes": ["Charges from +1 to −1 were calculated, in a supercell of 90 atoms whose images lie 10.2 Å apart. There, at one mean-value k-point, away from Γ, VASP relaxed eleven defect structures with PBEsol, and then, with r²SCAN, the best at each charge that the defect held. A relaxation stops, often at its first step in the second functional, once it is predicted to gain under 4 meV more in the first or 8 meV in the second, and that gain is counted. One that runs out of steps may have up to 50 meV left. The size correction (after Kumagai and Oba) uses a static permittivity of 10.8 to 15.0 by axis.", "Only its likeliest places were calculated, so a lower one may have been missed. Only the nearest neighbours are listed, so longer bonds may be left out.", "The remaining notes are on the crystal's structure and ground state.", "The gap in r²SCAN is typically 20 to 30% too narrow, by our tests."], "caution": "Some of these results are doubtful; see the notes after them.", "values": {"host_band_gap_eV": 6.08, "stable_charges": [1, -1], "transition_levels": [{"charges": "+1/-1", "above_valence_band_eV": 4.1, "below_conduction_band_eV": 1.98}]}, "structure": {"cell": {"a": 12.304, "b": 7.095, "c": 10.177}, "sites": [["La", "4a", 0, 0, 0], ["La", "8e", 0.3292, 0, 0], ["Al", "4c", 0, 0.406, 0.25], ["Al", "8g", 0.1289, 0.7944, 0.25], ["O", "4c", 0, 0.9042, 0.25], ["O", "8f", 0, 0.3118, 0.0911], ["O", "8g", 0.1191, 0.5458, 0.25], ["O", "16h", 0.1773, 0.1565, 0.5936]], "relaxed_in": "r²SCAN", "starting_structure": "a calculated one from the Alexandria database"}, "ground_state": {"method": "r²SCAN", "program": "our DFT code", "energy_above_hull_meV_per_atom": 50, "magnetic_order": "none"}, "notes_on_the_results": {"notes": ["VASP then ran HSE06 on three of the defect's structures and on the perfect cell, with the atoms held. Those are the states that were stable in r²SCAN or might become so, and the hybrid hasn't tested any other charge. The valence-band top is the perfect cell's highest level, moved by r²SCAN's step from its k-point to the true top, and the gap of 6.1 eV is HSE06's by our DFT code.", "As the Fermi level rises through the gap, the defect's charge goes from +1 to −1. (+1/−1) lies 4.10 eV above the valence-band top and 1.98 eV below the conduction-band bottom. It takes more than one electron at once (negative U), and there the charge 0 lies 1.16 eV higher.", "Counting from the valence-band top, the study from r²SCAN's energies, in the same gap, has (+1/−1) at 3.96 eV.", "At a charge of +1, it has 1 O at 1.03 Å, and one O atom has moved 0.7 Å towards it. At a charge of −1, it has 1 Al at 1.80 Å.", "Much of the conduction-band bottom lies on La, whose 4f levels r²SCAN misplaces, so the defect's levels are less sure than usual.", "HSE06 often makes so wide a gap too narrow, by a few tenths of an eV or, in the widest, by over 2 eV, so levels may lie further from one edge or both than is given, and one just inside the true gap may be missed.", "The remaining notes are on the crystal's structure and ground state.", "The crystal lies 50 meV per atom above another structure of this formula, a measured one (COD 1521190) in space group R-3c."]}, "run_times": {"this_property": ["Our DFT code, r²SCAN single point (30 atoms, 24 k-points): 14 s on 4 vCPUs (AMD EPYC).", "Our DFT code, HSE06 single point with band energies (30 atoms, 18 k-points, bands at 1 k-point): 3.4 min on 16 vCPUs (AMD EPYC).", "Our DFT code, r²SCAN single point with band energies (30 atoms, 48 k-points, bands at 4 k-points): 19 s on 4 vCPUs (AMD EPYC).", "Our DFT code, r²SCAN DFPT Γ-point phonons, permittivity and Born charges with their ground state (30 atoms, 24 k-points, further k-points of its own for the field's response): 66 s on 16 vCPUs (AMD EPYC).", "pydefect, finite-size charge corrections, 13 runs: 2 to 3 s each on 4 vCPUs, summing to 29 s.", "Its runs, timed or not, include those on the perfect crystal, and the semilocal search for the defect's structures."]}}